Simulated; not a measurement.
{"formula": "Cu2HgGeTe2Se2", "space_group": "C2", "property": "point defect", "of": {"defect": "Se vacancy"}, "method": {"name": "HSE06 supercell at one k-point, with the atoms held where r²SCAN+rVV10 left them after a search in PBEsol, and corrected for its size", "program": "VASP 6.6.1, with our DFT code for the band gap and the permittivities, and pydefect 0.10.1 for the correction", "known_error": "Seven anion vacancies' levels were 0.5 eV from measured ones on average; those tests had no host whose gap r²SCAN closes."}, "notes": ["Only the nearest neighbours are listed, so longer bonds may be left out.", "The remaining notes are on the crystal's structure and ground state.", "r²SCAN+rVV10 puts Cu's and Ag's filled d levels too high, so such a compound's gap is typically 0.6 to 1.1 eV too narrow, and can close."], "caution": "Some of these results are doubtful; see the notes after them.", "structure": {"cell": {"a": 12.838, "b": 5.965, "c": 5.95, "beta": 116.75}, "sites": [["Cu", "4c", 0.2498, 0, 0.2773], ["Hg", "2a", 0, 0.5035, 0], ["Ge", "2b", 0, 0.0315, 0.5], ["Te", "4c", 0.1416, 0.7773, 0.8699], ["Se", "4c", 0.134, 0.2424, 0.3976]], "relaxed_in": "r²SCAN+rVV10", "starting_structure": "a calculated one from the Open Quantum Materials Database"}, "values": {"host_band_gap_eV": 0.42, "stable_charges": [0], "transition_levels": []}, "ground_state": {"method": "r²SCAN+rVV10", "program": "our DFT code", "energy_above_hull_meV_per_atom": 20, "magnetic_order": "none"}, "notes_on_the_results": {"notes": ["Charges from +2 to −2 were calculated, in a supercell of 48 atoms whose images lie 11.1 Å apart. There, at one mean-value k-point, away from Γ, VASP relaxed 13 defect structures with PBEsol, and then, with r²SCAN+rVV10, the best at each charge that the defect held. A relaxation stops, often at its first step in the second functional, once it is predicted to gain under 4 meV more in the first or 8 meV in the second, and that gain is counted. One that runs out of steps may have up to 50 meV left. The size correction (after Kumagai and Oba) uses a static permittivity of 16.2 to 19.0 by axis, from our DFT code's perturbation theory with r²SCAN. That functional gives this crystal next to no gap, so the permittivity is a rough one, from a coarse k-mesh that avoids the points of high symmetry.", "VASP then ran HSE06 on three of the defect's structures and on the perfect cell, with the atoms held. Those are the states that were stable in r²SCAN or might become so, and the hybrid hasn't tested any other charge. The valence-band top is the perfect cell's highest level, moved by r²SCAN's step from its k-point to the true top, and the gap of 0.4 eV is HSE06's by our DFT code. Spin–orbit coupling is left out, and may narrow that gap by up to a few tenths of an eV.", "The defect is neutral at every Fermi level, with no level found in the gap. No positive state was found to be stable in the gap. No negative state was found to be stable in the gap (though the crossing (0/−1) lies only 0.25 eV inside the conduction band).", "Counting from the valence-band top, the study from r²SCAN+rVV10's energies, in the same gap, has no level in the gap.", "At a charge of 0, one Hg atom nearby moves 1.1 Å towards the site, and then has 1 Ge at 2.77 Å, 1 Se at 3.08 Å and 2 Te at 3.10 Å.", "In r²SCAN+rVV10 the crystal's bands meet or nearly do, so its step to the valence-band top is rough."]}, "run_times": {"this_property": ["Our DFT code, r²SCAN single point (8 atoms, 48 k-points): 11 s on 4 vCPUs (AMD EPYC).", "Our DFT code, r²SCAN single point (8 atoms, 432 k-points): 17 s on 16 vCPUs (AMD EPYC).", "Our DFT code, r²SCAN single point with band energies (8 atoms, 216 k-points, bands at 282 k-points): 35 s on 16 vCPUs (AMD EPYC).", "Our DFT code, r²SCAN single point with band energies, 3 runs (8 atoms): from 13 s (5×5×5 k-mesh, bands at 4 k-points) to 29 s (216 k-points, bands at 15 k-points) on 4 vCPUs (AMD EPYC), summing to 69 s.", "Our DFT code, HSE06 single point with band energies, 2 runs (8 atoms, 75 k-points): 2.3 min (bands at 2 k-points) and 2.4 min (bands at 5 k-points) on 16 vCPUs (AMD EPYC).", "Our DFT code, HSE06 single point (8 atoms, 75 k-points): 1.8 min on 16 vCPUs (AMD EPYC).", "Our DFT code, r²SCAN DFPT permittivity and Born charges with their ground state (8 atoms, 42 k-points): 3.1 min on 16 vCPUs (AMD EPYC).", "Our DFT code, r²SCAN DFPT Γ-point phonons with their ground state (8 atoms, 42 k-points): 14 min on 16 vCPUs (AMD EPYC).", "pydefect, finite-size charge corrections, 14 runs: 2 to 6 s each on 4 vCPUs, summing to 35 s.", "Its runs, timed or not, include those on the perfect crystal, and the semilocal search for the defect's structures."]}}